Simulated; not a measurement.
{"formula": "Mn2CoRh", "space_group": "Imm2", "property": "electric field gradients and quadrupole couplings", "method": {"name": "r²SCAN", "program": "dft", "known_error": "In our tests on 74 crystals, none a known magnet or with a U, 83 quadrupole couplings lay typically 10% from the measured ones, but small ones can be far off, and in four salts with nearly degenerate d orbitals Fe's Mössbauer splittings were mostly 1.6 to 3 times too large."}, "notes": ["The gradients are for atoms at rest. Vzz is the tensor's principal value of largest size. A coupling is the size of eQVzz/h, for the isotope's tabulated quadrupole moment Q (Stone, IAEA, INDC(NDS)-0833, 2021). A site's number counts its element's sites in the structure's order.", "The gradients are those of the magnetic state, whose order, uneven filling of the orbitals or slight distortion can give a site a gradient or an asymmetry that the structure's symmetry forbids. Where it makes a site's atoms differ, the largest is given. An NQR line leaves out the hyperfine field of that order, which would split it.", "The remaining notes are on the crystal's structure and ground state.", "r²SCAN puts the magnetic metals Cr, Fe and Co too low in energy beside many of their compounds, so one that has been made can seem unstable, most of all where that element is among its competing phases.", "r²SCAN can give a metal moments that are too large, or that the real one lacks, and can choose the wrong order.", "r²SCAN's large moments on Mn made several metals' volumes over 5% too large in our tests."], "caution": "Some of these results are doubtful; see the notes after them.", "structure": {"cell": {"a": 3.095, "b": 4.103, "c": 8.315}, "sites": [["Mn", "2a", 0, 0, 0], ["Mn", "2b", 0, 0.5, 0.2421], ["Co", "2a", 0, 0, 0.5032], ["Rh", "2b", 0, 0.5, 0.7585]], "relaxed_in": "r²SCAN", "starting_structure": "a calculated one from the Alexandria database"}, "values": {"sites": {"Mn1": {"Vzz_1e21_V_per_m2": -0.8, "asymmetry": 0.31, "isotope": "55Mn", "quadrupole_coupling_size_MHz": 6.42, "highest_NQR_line_MHz": 1.89}, "Mn2": {"Vzz_1e21_V_per_m2": -1.08, "asymmetry": 0.1, "isotope": "55Mn", "quadrupole_coupling_size_MHz": 8.64, "highest_NQR_line_MHz": 2.59}, "Co": {"Vzz_1e21_V_per_m2": -1.33, "asymmetry": 0.93, "Vzz_axis": "along a", "isotope": "59Co", "quadrupole_coupling_size_MHz": 13.5, "highest_NQR_line_MHz": 2.63}, "Rh": {"Vzz_1e21_V_per_m2": 3.2, "asymmetry": 0.85}}}, "ground_state": {"method": "r²SCAN", "program": "dft", "energy_above_hull_meV_per_atom": 78, "magnetic_order": "antiferromagnetic"}, "notes_on_the_results": {"notes": ["By Löwdin's projections, Co's d orbitals hold 7.77 electrons, and dxy + dx²−y² − (dxz + dyz)/2 − dz² is −0.01, with z along the axis of Vzz. These counts move charge from anions to cations, so they compare only between sites with like neighbours, and to about 0.03 electron. A positive imbalance makes Vzz more positive, but uneven p orbitals, which aren't counted, often outweigh it.", "At Mn1, Mn2 and Rh, a coarser mesh of k-points may change the gradient by up to a quarter, or by 0.04 × 10²¹ V/m² where it is small.", "Where the asymmetry is near 1, Vzz's sign and axis say little.", "The remaining notes are on the crystal's structure and ground state.", "The crystal's relaxation began in space group I-4m2 with 4 atoms in the primitive cell, and didn't keep that symmetry."]}, "run_times": {"this_property": ["r²SCAN single point with electric field gradients, 2 runs (8 atoms, spin-polarised): 37 s (1,800 k-points) and 2.0 min (3,528 k-points) on 16 vCPUs.", "r²SCAN single point (8 atoms, 768 k-points, spin-polarised): 57 s on 16 vCPUs (Intel Xeon).", "Together these used 57 vCPU-minutes."]}}